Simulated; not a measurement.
{"formula": "Ba2Sr6RhIr", "space_group": "Fm-3m", "property": "electric field gradients and quadrupole couplings", "method": {"name": "r²SCAN", "program": "dft", "known_error": "These runs use the DFT code's usual PAW data, as the ground state did."}, "notes": ["The gradients are for atoms at rest. Vzz is the tensor's principal value of largest size. A coupling is the size of eQVzz/h, for the isotope's tabulated quadrupole moment Q (Stone, IAEA, INDC(NDS)-0833, 2021).", "Spin–orbit coupling is left out, which can move the gradients at and beside Ir. In our tests it moved some heavy elements' by next to nothing, and Bi's in Bi₂Se₃ by over half.", "The gradients are those of the magnetic state, whose order, uneven filling of the orbitals or slight distortion can give a site a gradient or an asymmetry that the structure's symmetry forbids. Where it makes a site's atoms differ, the largest is given. An NQR line leaves out the hyperfine field of that order, which would split it.", "The remaining notes are on the crystal's structure and ground state.", "r²SCAN can give a metal moments that are too large, or that the real one lacks, and can choose the wrong order."], "caution": "The crystal's structure or ground state is in some doubt; see the notes after the results.", "structure": {"cell": {"a": 12.07}, "sites": [["Ba", "8c", 0.25, 0.25, 0.25], ["Sr", "24e", 0.2513, 0, 0], ["Rh", "4a", 0, 0, 0], ["Ir", "4b", 0.5, 0.5, 0.5]], "relaxed_in": "r²SCAN", "starting_structure": "a calculated one from the Alexandria database"}, "values": {"sites": {"Ba": {"Vzz_1e21_V_per_m2": 0.0}, "Sr": {"Vzz_1e21_V_per_m2": -8.54, "asymmetry": 0.0, "Vzz_axis": "along ⟨100⟩ (along its bonds to Ir and Rh)", "isotope": "87Sr", "quadrupole_coupling_size_MHz": 63.0, "highest_NQR_line_MHz": 10.5}, "Rh": {"Vzz_1e21_V_per_m2": 0.0}, "Ir": {"Vzz_1e21_V_per_m2": 0.0}}}, "ground_state": {"method": "r²SCAN", "program": "dft", "energy_above_hull_meV_per_atom": 75, "magnetic_order": "ferromagnetic", "kind_of_order_is_decided_in_this_method": false}, "notes_on_the_results": {"notes": ["Among the atoms of Sr, Vzz lies along 3 different directions.", "The remaining notes are on the crystal's structure and ground state.", "The magnetic order is undecided, since the lowest states are too close to rank with confidence."]}, "run_times": {"this_property": ["r²SCAN single point with electric field gradients (10 atoms, 1,024 k-points, spin-polarised): 15 min on 4 vCPUs (Intel Xeon).", "r²SCAN single point with electric field gradients on a coarser k-mesh as a check (10 atoms, 432 k-points, spin-polarised): 13 min on 4 vCPUs (Intel Xeon).", "Together these used 1.9 vCPU-hours."]}}